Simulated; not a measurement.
{"formula": "WCrAl", "space_group": "P3m1", "property": "orbital make-up of the electronic states", "method": {"name": "r²SCAN, with Löwdin's projections of the states", "program": "our DFT code", "known_error": "In our tests on 61 crystals, our DFT code and VASP agreed within 0.05 eV on a centre and 1 point on a share nine times in ten, but another choice of orbitals often changes a share by 10 to 60% of itself, and typically moves a centre by 0.1 eV, or by 0.3 for an early metal's d and 0.7 for a metal's p."}, "notes": ["Our DFT code projects the states on free atoms' orbitals, made orthogonal by Löwdin's method, and our own script averages over energy, so counts and shares are approximate.", "A shell's centre is the mean energy of the middle 80% of its filled states, over all its element's atoms, and its marks are the means around their 10% and 90% points. Its count includes its share of the bonds, so a formally empty shell has one too.", "Energies are from the Fermi level, and states are counted down to −17 eV. A shell may have gaps between its marks, so its centre is a mean and needn't be a level. Weight in a distant band can pull a mark far out, and the centre too.", "Densities of states are of both spins, and are converged to about 5%, except beside narrow peaks and in dips. Those at the Fermi level are averaged over about 0.1 eV, so beside a steep edge they take in its tail.", "The rest of the states lies in shells that aren't named, such as most elements' outer s, or in no orbital, as between the atoms. Most metals' empty p shells aren't projected on, so their neighbours' counts and shares take in part of that weight.", "These states are calculated without spin–orbit coupling, which would split W 5d.", "The remaining notes are on the crystal's structure and ground state.", "r²SCAN puts the magnetic metals Cr, Fe and Co too low in energy beside many of their compounds, so one that has been made can seem unstable, most of all where that element is among its competing phases.", "r²SCAN can give a metal moments that are too large, or that the real one lacks, and can choose the wrong order."], "values": {"filled_shells": {"W 5d": {"electrons_per_atom": 5.1, "centre_eV": -2.85, "lower_mark_eV": -5.2, "upper_mark_eV": -1.1}, "Cr 3d": {"electrons_per_atom": 5.1, "centre_eV": -2.38, "lower_mark_eV": -4.5, "upper_mark_eV": -1.0}, "Al 3p": {"electrons_per_atom": 2.3, "centre_eV": -4.05, "lower_mark_eV": -7.2, "upper_mark_eV": -1.3}}, "states_at_the_fermi_level_per_eV_per_atom": 0.087, "mean_states_per_eV_per_atom_in_ranges_from_the_fermi_level": {"−1.5 to 0 eV": 0.57, "−0.3 to 0 eV": 0.11, "0 to 0.3 eV": 0.14, "0 to 1.5 eV": 0.81}, "shares_at_the_fermi_level_percent": {"Cr 3d": 42, "W 5d": 27, "Al 3p": 22, "the rest": 10}, "states_at_the_fermi_level_per_eV_per_atom_of_its_element": {"W 5d": 0.07, "Cr 3d": 0.11, "Al 3p": 0.058}}, "structure": {"cell": {"a": 4.304, "c": 2.677}, "sites": [["W", "1a", 0, 0, 0], ["Cr", "1b", "1/3", "2/3", 0.2559], ["Al", "1c", "2/3", "1/3", 0.5881]], "relaxed_in": "r²SCAN", "starting_structure": "a calculated one from the Alexandria database"}, "ground_state": {"method": "r²SCAN", "program": "our DFT code", "energy_above_hull_meV_per_atom": 136, "magnetic_order": "antiferromagnetic"}, "notes_on_the_results": {"notes": ["Within 1.5 eV of the Fermi level the density of states, per eV and atom and averaged over about 0.1 eV, is highest (1.36) at +0.85 eV. Within 1.5 eV of the Fermi level it is lowest (0.077) at −0.05 eV."]}, "run_times": {"this_property": ["Our DFT code, r²SCAN single point with density of states (6 atoms, 700 k-points, 3,888-point k-mesh for the density of states, spin-polarised): 17 s on 16 vCPUs (AMD EPYC)."]}}